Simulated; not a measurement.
{"formula": "Cu2(OH)3Cl", "space_group": "P2_1/m", "property": "electric field gradients and quadrupole couplings", "method": {"name": "r²SCAN+U+rVV10 (U = 3 eV on Cu)", "program": "dft", "known_error": "In our tests on 74 crystals, none a known magnet or with a U, 83 quadrupole couplings lay typically 10% from the measured ones, but small ones can be far off, and in four salts with nearly degenerate d orbitals Fe's Mössbauer splittings were mostly 1.6 to 3 times too large."}, "notes": ["The gradients are for atoms at rest. Vzz is the tensor's principal value of largest size. A coupling is the size of eQVzz/h, for the isotope's tabulated quadrupole moment Q (Stone, IAEA, INDC(NDS)-0833, 2021). A site's number counts its element's sites in the structure's order.", "The gradients are those of the magnetic state, whose order, uneven filling of the orbitals or slight distortion can give a site a gradient or an asymmetry that the structure's symmetry forbids. Where it makes a site's atoms differ, the largest is given. An NQR line leaves out the hyperfine field of that order, which would split it.", "Our tests had no ²H. Where water or a CH₃, NH₃ or NH₄ group turns, a measured coupling is an average, and can be far smaller.", "The remaining notes are on the crystal's structure and ground state.", "In our tests on ten oxides and oxychlorides of divalent Cu, the gap in r²SCAN with a U missed measured ones by 0.4 eV on average, and was from 1.0 too narrow to 0.4 too wide.", "r²SCAN+U+rVV10 can choose the wrong magnetic order, or give one to a crystal that really has none."], "caution": "The crystal's structure or ground state is in some doubt; see the notes after the results.", "structure": {"cell": {"a": 5.657, "b": 6.075, "c": 5.594, "beta": 93.18}, "sites": [["Cu", "2a", 0, 0, 0], ["Cu", "2e", 0.0111, 0.25, 0.5004], ["O", "2e", 0.8269, 0.25, 0.8728], ["O", "4f", 0.146, 0.5067, 0.683], ["H", "2e", 0.6663, 0.25, 0.9255], ["H", "4f", 0.3167, 0.5306, 0.6992], ["Cl", "2e", 0.3702, 0.25, 0.2048]], "relaxed_in": "r²SCAN+U+rVV10 (U = 3 eV on Cu)", "starting_structure": "a calculated one from the Materials Project"}, "values": {"sites": {"Cu1": {"Vzz_1e21_V_per_m2": -13.3, "asymmetry": 0.15, "Vzz_axis": "at 90° to its shortest bond (to O)", "isotope": "63Cu", "quadrupole_coupling_size_MHz": 70.7, "highest_NQR_line_MHz": 35.5}, "Cu2": {"Vzz_1e21_V_per_m2": -18.4, "asymmetry": 0.17, "Vzz_axis": "at 88° to its shortest bond (to O)", "isotope": "63Cu", "quadrupole_coupling_size_MHz": 97.9, "highest_NQR_line_MHz": 49.2}, "O1": {"Vzz_1e21_V_per_m2": 10.1, "asymmetry": 0.46, "isotope": "17O", "quadrupole_coupling_size_MHz": 6.26, "highest_NQR_line_MHz": 1.81}, "O2": {"Vzz_1e21_V_per_m2": 8.64, "asymmetry": 0.12, "isotope": "17O", "quadrupole_coupling_size_MHz": 5.35, "highest_NQR_line_MHz": 1.6}, "H1": {"Vzz_1e21_V_per_m2": 4.02, "asymmetry": 0.02, "isotope": "2H", "quadrupole_coupling_size_MHz": 0.278, "highest_NQR_line_MHz": 0.21}, "H2": {"Vzz_1e21_V_per_m2": 3.79, "asymmetry": 0.01, "isotope": "2H", "quadrupole_coupling_size_MHz": 0.262, "highest_NQR_line_MHz": 0.197}, "Cl": {"Vzz_1e21_V_per_m2": 3.21, "asymmetry": 0.53, "isotope": "35Cl", "quadrupole_coupling_size_MHz": 6.34, "highest_NQR_line_MHz": 3.31}}}, "ground_state": {"method": "r²SCAN+U+rVV10", "program": "dft", "energy_above_hull_meV_per_atom": 6, "magnetic_order": "antiferromagnetic"}, "notes_on_the_results": {"notes": ["By Löwdin's projections, Cu1's d orbitals hold 9.27 electrons, and dxy + dx²−y² − (dxz + dyz)/2 − dz² is −0.65, with z along the axis of Vzz; Cu2's d orbitals hold 9.25 electrons, and dxy + dx²−y² − (dxz + dyz)/2 − dz² is −0.69, with z along the axis of Vzz. These counts move charge from anions to cations, so they compare only between sites with like neighbours, and to about 0.03 electron. A positive imbalance makes Vzz more positive, but uneven p orbitals, which aren't counted, often outweigh it.", "The remaining notes are on the crystal's structure and ground state.", "The crystal lies 6 meV per atom above another structure of this formula, a measured one (COD 9007718) in space group Pnma.", "The electrons with a U may settle in several states, and this is the lowest that a search found in this cell."]}, "run_times": {"this_property": ["r²SCAN+U+rVV10 single point with electric field gradients (36 atoms, 108 k-points, spin-polarised): 42 s on 16 vCPUs (AMD EPYC).", "r²SCAN+U+rVV10 single point (36 atoms, 108 k-points, spin-polarised): 54 s on 16 vCPUs (AMD EPYC).", "Together these used 26 vCPU-minutes."]}}